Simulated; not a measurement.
{"formula": "Ba2PrRuO6", "space_group": "Fm-3m", "property": "refractive index and optical absorption", "method": {"name": "r²SCAN by independent particles, moved to HSE06's gap, without excitons, local fields, phonons or spin–orbit coupling", "program": "our DFT code", "known_error": "We have no test on magnets or with 4f electrons held in the core, and in our tests on 54 other crystals with direct gaps over 1.2 eV, it missed the refractive index measured below the gap by 3% on average."}, "notes": ["The onsets share the error of HSE06's gap. In our one test on a magnet of a 4d or 5d metal HSE06's gap was about 2 eV wider than the measured one, and in 44 magnetic insulators of 3d metals it missed by 0.7 eV on average.", "The remaining notes are on the crystal's structure and ground state.", "Pr is calculated as trivalent, with its 4f electrons held in the core, so their moment and levels are left out. Its PAW file is pslibrary's, regenerated with an added f projector that was set by agreement with VASP.", "Pr's filled 4f level can really lie above the anions' bands, and narrow the gap greatly.", "r²SCAN can choose the wrong magnetic order, or give one to a crystal that really has none."], "caution": "Some of these results are doubtful; see the notes after them.", "structure": {"cell": {"a": 8.554}, "sites": [["Ba", "8c", 0.25, 0.25, 0.25], ["Pr", "4a", 0, 0, 0], ["Ru", "4b", 0.5, 0.5, 0.5], ["O", "24e", 0.2719, 0, 0]], "relaxed_in": "r²SCAN", "starting_structure": "a calculated one from the Materials Project"}, "values": {"refractive_index_at_long_wavelengths": 2.24, "electronic_permittivity": 5.02, "refractive_index_at_589_nm": 2.37, "abbe_number": null, "onset_of_direct_absorption_at_1_per_μm_eV": 2.99, "onset_above_band_gap_eV": 0.73, "onset_of_direct_absorption_at_10_per_μm_eV": 3.08, "direct_absorption_at_589_nm_per_μm": 0, "efficiency_of_an_ideal_solar_cell_0.5_μm_thick_by_direct_absorption_percent": 5.0}, "ground_state": {"method": "r²SCAN", "program": "our DFT code", "energy_above_hull_meV_per_atom": 0, "magnetic_order_without_4f_moments": "antiferromagnetic"}, "notes_on_the_results": {"notes": ["Every transition is moved up by 1.25 eV, which makes the least direct gap 2.43 eV, as in HSE06. The band gap in HSE06 is 2.26 eV, and without phonons nothing is absorbed between the two.", "The transition across r²SCAN's least direct gap is weak: its Kane energy 2|p|²/m is 0.03 eV, as a mean over polarisations. That is summed over the 2 transitions within about 0.03 eV of the lowest. The first transition at that point whose mean Kane energy is 1 eV or more lies 1.85 eV higher.", "Direct absorption that is under 1 per μm, but can still matter in a thick piece, begins at the least direct gap of 2.43 eV.", "The polarisations' onsets lie close together: their spread, from where one reaches 1 per μm to where all do, is 0.06 eV.", "Up to 9 eV, the mean ε₂, smoothed, has peaks of 4.8 at 3.2 eV, 6.7 at 4.6 eV and 6.9 at 8.0 eV.", "The mean index rises by 0.1461 from 656 to 486 nm, for an Abbe number of 9.4, which doesn't count, since the crystal absorbs at or near those wavelengths.", "Sunlight (AM1.5G) offers 9.5 mA/cm² above the band gap of 2.26 eV, of which a film 500 nm thick on a mirror, with no reflection at its front, absorbs 2.8 by direct transitions. With only the radiative loss of a perfect absorber with that gap, a film's efficiency would be 5.0%. That is as uncertain as the absorption near the edge.", "The shift exceeds the gap that it corrects, so the strength of the absorption near the edge is uncertain. Where that absorption is strong, the index is uncertain too, even at long wavelengths. In a magnet one shift for all transitions is crude, and those within an ion's own shell, which colour many such crystals, are missing. Its magnetic order, with its orbitals, has less symmetry than the given structure, and so adds to any difference between polarisations. Domains, or warmth, would average that part out. The 4f electrons of Pr are held in the core, so every transition from or to them is missing, and the real crystal can absorb light below these onsets.", "The order of its spins splits polarisations that the given structure makes alike, so the spread of the onsets is unsure, and the birefringence may owe something to that order.", "The remaining notes are on the crystal's structure and ground state.", "Without a U, the gap in r²SCAN of a compound with moments on an open d shell can be several times too narrow.", "The ground state leaves out spin–orbit coupling, which is strong on Ru, and can change or remove the moments, and with them the order and any gap."]}, "run_times": {"this_property": ["Our DFT code, HSE06 single point with band energies (20 atoms, 32 k-points, bands at 2 k-points, spin-polarised): 2.9 min on 16 vCPUs (AMD EPYC).", "Our DFT code, r²SCAN single point with independent-particle optics (20 atoms, 108 k-points, 105 empty bands, spin-polarised): 23 min on 4 vCPUs (AMD EPYC).", "Our DFT code, r²SCAN single point with independent-particle optics (20 atoms, 108 k-points, 1 k-point for the optics, 67 empty bands, spin-polarised): 29 s on 16 vCPUs (AMD EPYC).", "Together these used 2.4 vCPU-hours."]}}